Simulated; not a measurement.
{"step": "Al(N(CH3)2)(CH3O)* → Al(N(CH3)2)* + CH3O*", "face": "D0₂₃-ZrAl₃(110)", "about": "Part of a network of reactions for the thermal atomic layer deposition of ZrAl3 on itself. The slab was cut from the crystal at rev-vdW-DF2's lattice (a = 4.007, c = 17.296 Å), and is 8.6 Å thick, with its lowest 57% of atoms held and Al outermost. In rev-vdW-DF2 it had the lowest surface energy of 26 endings of 5 low-index faces that aren't polar, each in its smallest cell, at chemical potentials midway between those of the film's equilibria with its two neighbouring solids. In rev-vdW-DF2's tests of this slab with Cl, CO and an adatom, a finer k-mesh than the energies' moved an energy of adsorption by up to 0.03 eV (1.9%), a wider cell (where the site was the same) by 0.01 eV (0.7%), and more held layers by 0.05 eV (3.6%), where the percentages are of those energies' mean size. The film is taken to be this form of the crystal, though it may grow in another, or be amorphous.", "method": "Plane-wave PAW DFT in our DFT code. rev-vdW-DF2 made the structures and vibrations, from starts that learned potentials proposed, and r²SCAN+rVV10, optB88-vdW and RPBE are single points on those structures. optB88-vdW is close kin to rev-vdW-DF2, so their agreement shows little, and RPBE has no dispersion, so it binds large fragments too weakly. A star marks what is adsorbed. Each fragment is alone in its cell on a clean face, where a film that grows is crowded and rough. Energies are electronic, with no zero-point energy unless they say so. The slab is Al66Zr18, with its lowest 48 atoms held, in a cell of 1.47 nm² by 27.5 Å, with a dipole correction. Its k-mesh is 2×2 shifted for structures and 3×3 shifted for energies, which are extrapolated from a Gaussian smearing of 0.2 eV. Each energy had a search for lower electronic states. rev-vdW-DF2's also tested for a magnet, and the other methods have spin only where it found one. Wavenumbers are with the slab held still, so by the reduced mass the stretch of a bond to one of its atoms is too low, by up to about half where that atom is much the lighter. Reactants and products are each at their lowest found, and apart, from runs that aren't among those timed here. Atoms count as bonded within 1.22 times the sum of their covalent radii plus 0.1 Å, and hollows of different stacking aren't told apart.", "search": "The learned potential PET-MAD began 18 scans and 40 guesses with the bonds half made, and refined the lowest, which it also tried at 24 other places. Another learned potential climbed from 32 copies of the lowest tops. DFT tried 4 of the lowest paths, and a lower one may exist. Moves between sites and conformers are taken to be faster than the step. One calculator jumped between all these structures, which is the likely cause of any warning on its trajectory's energy.", "known_errors": ["Against 15 barriers of small molecules on Ru, Rh, Ir and NiAl, derived from measurements (three are those of functionals that match molecular beams, one of them RPBE), the mean absolute error was 0.41 eV (46% of the mean size) in rev-vdW-DF2, 0.50 (55%) in r²SCAN+rVV10, 0.35 (39%) in optB88-vdW and 0.16 (18%) in RPBE. On average rev-vdW-DF2 put the 7 from the gas 0.56 eV (77%) too low, the 5 splittings on the surface 0.29 eV (31%) too low and the 3 recombinations 0.28 eV (22%) too high. In rev-vdW-DF2, 29 differences between them of over 0.2 eV (0.87 on average) were 58% off, and 86% had the right sign. So rev-vdW-DF2 missed our pass mark (0.2 eV and 25%, with differences under 50% off and 85% right in sign). RPBE met it. Trends between faces are barely tested. No measured case had a halogen, a precursor or a large ligand, or was on Mo or a silicide.", "In all 26 whole reactions that were checked against tabulated enthalpies (of metal halides, carbonyls and RuO₄), all four methods put the way from the gaseous precursor to the film too far uphill, by a mean 1.6 to 1.9 eV a molecule (47% to 57% of the mean size). Their spread doesn't show this error, and how it's shared among the steps is unknown.", "A random 162 steps were searched again on PET-MAD alone, about three times as hard and from another seed. In rev-vdW-DF2 its top was over 0.1 eV lower (about 14% of a typical barrier) in 24, and that much higher in 11. Only 10 of the lower ones were converged saddles that lead to the products, and those were at most 0.5 eV lower.", "As a test of the program alone, VASP made r²SCAN+rVV10 single points on the same structures for 1099 steps of smaller fragments without spin. Its barriers differed from our DFT code's by a mean 0.004 eV (0.6% of their mean size), and by at most 0.03."], "outcome": "The top is a saddle that was converged on DFT's forces, with a negative curvature along its mode. DFT relaxations from its two sides gave the structures before and after it. Those could stop at 0.05 eV/Å, so either may be a shelf and no true minimum.", "top_above_the_reactants_eV": {"rev-vdW-DF2": 0.79, "r²SCAN+rVV10": 0.81, "optB88-vdW": 0.79, "RPBE": 0.75, "range": "0.06 eV, 8% of their mean size (0.02 eV without RPBE)"}, "reaction_energy_eV": {"rev-vdW-DF2": 0.13, "r²SCAN+rVV10": 0.08, "optB88-vdW": 0.16, "RPBE": 0.15, "range": "0.08 eV, 62% of their mean size (0.08 eV without RPBE)", "signs": "agree"}, "rates": {"about": "By transition-state theory, at kT/h over the highest in free energy of the top and the two sides, with no tunnelling, diffusion or count of equivalent paths. Where two fragments meet, a constant is per site, and is to be multiplied by both coverages. The adsorbate's atoms vibrate harmonically on a rigid slab, with imaginary modes and those under 50 cm⁻¹ raised to that, which understates the entropy of what is loosely bound.", "°C": [200, 300, 400], "forward": {"rev-vdW-DF2_zero_point_change_to_the_top_eV": -0.03, "rev-vdW-DF2_prefactor_over_the_top_at_300_°C_per_s": "1.1e+13", "log10_rate_constant_per_s": {"rev-vdW-DF2": [4.9, 6.4, 7.4], "r²SCAN+rVV10": [4.6, 6.1, 7.2], "optB88-vdW": [4.9, 6.4, 7.4], "RPBE": [5.3, 6.7, 7.7], "range": [0.7, 0.6, 0.5], "range_without_RPBE": [0.3, 0.3, 0.2]}}, "backward": {"rev-vdW-DF2_zero_point_change_to_the_top_eV": -0.03, "rev-vdW-DF2_prefactor_over_the_top_at_300_°C_per_s": "2.1e+13", "log10_rate_constant_per_s": {"rev-vdW-DF2": [6.6, 7.8, 8.6], "r²SCAN+rVV10": [5.8, 7.1, 8.1], "optB88-vdW": [6.8, 8.0, 8.8], "RPBE": [7.2, 8.3, 9.1], "range": [1.4, 1.2, 1.0], "range_without_RPBE": [1.0, 0.9, 0.7]}}}, "in_rev-vdW-DF2": {"apart": {"Al(N(CH3)2)(CH3O)*": "Al to 4 Al and 1 Zr; N to 1 Al; O to 1 Al", "Al(N(CH3)2)*": "Al to 5 Al; N to 1 Al", "CH3O*": "O to 2 Al"}, "along_the_path": {"before": {"eV_against_the_top_on_the_structures_mesh": -0.76, "parting_Al1–O15_Å": 1.83, "bonded": "Al to 2 Al and 1 Zr; N to 1 Al; O to 1 Al"}, "top": {"eV_against_the_top_on_the_structures_mesh": 0.0, "parting_Al1–O15_Å": 2.05, "bonded": "Al to 3 Al and 1 Zr; O to 2 Al"}, "after": {"eV_against_the_top_on_the_structures_mesh": -0.35, "parting_Al1–O15_Å": 3.85, "bonded": "Al to 4 Al and 1 Zr; O to 2 Al"}}, "at_the_top": {"bonds_to_the_slab_Å": {"Al1–Al(s)": [2.6, 2.71, 2.89], "Al1–Zr(s)": [2.84], "O15–Al(s)": [1.96, 2.3]}, "own_bonds_Å": {"Al1–N6": 1.81, "C2–N6": 1.45, "N6–C7": 1.45, "Al1–O15": 2.05, "C11–O15": 1.46}, "bader_charge_e": -0.79, "bader_charges_e": {"Al1": 0.96, "C2": 0.35, "N6": -1.4, "C7": 0.35, "C11": 0.41, "O15": -1.48}, "work_function_eV": {"clean": 4.21, "with_it": 3.64}, "d_band_centre_of_the_bonded_atoms_when_clean_eV": 1.24, "largest_move_of_a_slab_atom_Å": 0.27, "wavenumbers_cm-1": "49i 42 66 86 104 110 134 144 166 191 234 239 250 277 287 360 387 623 915 964 1053 1073 1119 1131 1134 1154 1251 1394 1407 1416 1418 1423 1431 1443 1448 1465 2851 2856 2883 2894 2931 2967 2975 3013 3029", "structure_Å": "Al1 0.00 0.00 1.09; C2 -0.59 1.71 3.32; H3 -1.54 2.27 3.33; H4 0.16 2.32 2.79; H5 -0.25 1.61 4.37; N6 -0.73 0.41 2.69; C7 -1.74 -0.41 3.33; H8 -1.47 -0.64 4.38; H9 -1.88 -1.36 2.79; H10 -2.73 0.10 3.35; C11 0.92 -2.50 2.65; H12 0.06 -2.84 3.23; H13 1.60 -3.35 2.46; H14 1.45 -1.71 3.20; O15 0.46 -1.98 1.37; Zr(s) 0.98 0.92 -1.41; Al(s) -1.05 -1.06 -1.38; Al(s) 1.73 -1.56 -0.06; Al(s) -1.68 1.60 -0.31; Al(s) -0.54 -3.49 -0.05"}}, "run_times": ["a search for a fragment's poses with the learned potential PET-MAD (99 atoms): 752 s on 16 vCPUs (Intel Xeon).", "a search for a step's saddles with the learned potential PET-MAD (99 atoms): 1,574 s on 16 vCPUs (Intel Xeon).", "rev-vdW-DF2 search for a saddle and its ends in our DFT code, with the learned potential PET-MAD choosing the steps, 2 runs (99 atoms): 504 to 1,266 s each on 16 vCPUs (AMD EPYC, Intel Xeon).", "rev-vdW-DF2 relaxation of a slab in our DFT code (84 atoms): 34 s on 16 vCPUs (Intel Xeon).", "rev-vdW-DF2 single point on a slab in our DFT code, with a search for lower electronic states, 3 runs (84 to 99 atoms): 20 to 417 s each on 16 vCPUs (AMD EPYC, Intel Xeon).", "r²SCAN+rVV10 single point on a slab in our DFT code, with a search for lower electronic states, 2 runs (84 to 99 atoms): 112 to 284 s each on 16 vCPUs (AMD EPYC, Intel Xeon).", "optB88-vdW single point on a slab in our DFT code, with a search for lower electronic states, 2 runs (84 to 99 atoms): 49 to 71 s each on 16 vCPUs (AMD EPYC).", "RPBE single point on a slab in our DFT code, with a search for lower electronic states, 2 runs (84 to 99 atoms): 30 to 35 s each on 16 vCPUs (AMD EPYC).", "searches for saddles and their ends with a learned potential, and not DFT (99 atoms): 35 s on one shared H100.", "rev-vdW-DF2 force constants of an adsorbate by finite differences in our DFT code, 3 runs (99 atoms): 397 to 719 s each on 16 vCPUs (AMD EPYC, Intel Xeon)."]}